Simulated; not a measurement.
{"step": "Al(N(CH3)2)Cl* → AlCl* + N(CH3)2*", "face": "Al₃Sc(111)", "about": "Part of a network of reactions for the thermal atomic layer deposition of Al3Sc on itself. The slab was cut from the crystal at rev-vdW-DF2's lattice (a = 4.094 Å), and is 7.3 Å thick, with its lowest 50% of atoms held and Al and Sc outermost. In rev-vdW-DF2 it had the lowest surface energy of 9 endings of 5 low-index faces that aren't polar, each in its smallest cell, at chemical potentials midway between those of the film's equilibria with its two neighbouring solids. In rev-vdW-DF2's tests of this slab with Cl, CO and an adatom, a finer k-mesh than the energies' moved an energy of adsorption by up to 0.03 eV (2.3%), a wider cell (where the site was the same) by 0.04 eV (2.8%), and more held layers by 0.11 eV (7.6%), where the percentages are of those energies' mean size.", "method": "Plane-wave PAW DFT in our DFT code. rev-vdW-DF2 made the structures and vibrations, from starts that learned potentials proposed, and r²SCAN+rVV10, optB88-vdW and RPBE are single points on those structures. optB88-vdW is close kin to rev-vdW-DF2, so their agreement shows little, and RPBE has no dispersion, so it binds large fragments too weakly. A star marks what is adsorbed. Each fragment is alone in its cell on a clean face, where a film that grows is crowded and rough. Energies are electronic, with no zero-point energy unless they say so. The slab is Al48Sc16, with its lowest 32 atoms held, in a cell of 1.16 nm² by 25 Å, with a dipole correction. Its k-mesh is 2×2 shifted for structures and 3×3 shifted for energies, which are extrapolated from a Gaussian smearing of 0.2 eV. Each energy had a search for lower electronic states. rev-vdW-DF2's also tested for a magnet, and the other methods have spin only where it found one. Wavenumbers are with the slab held still, so by the reduced mass the stretch of a bond to one of its atoms is too low, by up to about half where that atom is much the lighter. Reactants and products are each at their lowest found, and apart, from runs that aren't among those timed here. Atoms count as bonded within 1.22 times the sum of their covalent radii plus 0.1 Å, and hollows of different stacking aren't told apart.", "search": "The learned potential PET-MAD began 18 scans and 40 guesses with the bonds half made, and refined the lowest, which it also tried at 24 other places. Another learned potential climbed from 32 copies of the lowest tops. DFT tried 3 of the lowest paths, and a lower one may exist. Moves between sites and conformers are taken to be faster than the step. One calculator jumped between all these structures, which is the likely cause of any warning on its trajectory's energy.", "known_errors": ["Against 15 barriers of small molecules on Ru, Rh, Ir and NiAl, derived from measurements (three are those of functionals that match molecular beams, one of them RPBE), the mean absolute error was 0.41 eV (46% of the mean size) in rev-vdW-DF2, 0.50 (55%) in r²SCAN+rVV10, 0.35 (39%) in optB88-vdW and 0.16 (18%) in RPBE. On average rev-vdW-DF2 put the 7 from the gas 0.56 eV (77%) too low, the 5 splittings on the surface 0.29 eV (31%) too low and the 3 recombinations 0.28 eV (22%) too high. In rev-vdW-DF2, 29 differences between them of over 0.2 eV (0.87 on average) were 58% off, and 86% had the right sign. So rev-vdW-DF2 missed our pass mark (0.2 eV and 25%, with differences under 50% off and 85% right in sign). RPBE met it. Trends between faces are barely tested. No measured case had a halogen, a precursor or a large ligand, or was on Mo or a silicide.", "In all 26 whole reactions that were checked against tabulated enthalpies (of metal halides, carbonyls and RuO₄), all four methods put the way from the gaseous precursor to the film too far uphill, by a mean 1.6 to 1.9 eV a molecule (47% to 57% of the mean size). Their spread doesn't show this error, and how it's shared among the steps is unknown.", "A random 162 steps were searched again on PET-MAD alone, about three times as hard and from another seed. In rev-vdW-DF2 its top was over 0.1 eV lower (about 14% of a typical barrier) in 24, and that much higher in 11. Only 10 of the lower ones were converged saddles that lead to the products, and those were at most 0.5 eV lower.", "As a test of the program alone, VASP made r²SCAN+rVV10 single points on the same structures for 1099 steps of smaller fragments without spin. Its barriers differed from our DFT code's by a mean 0.004 eV (0.6% of their mean size), and by at most 0.03."], "outcome": "The top is a saddle that was converged on DFT's forces, with a negative curvature along its mode. DFT relaxations from its two sides gave the structures before and after it. Those could stop at 0.05 eV/Å, so either may be a shelf and no true minimum.", "top_above_the_reactants_eV": {"rev-vdW-DF2": 0.69, "r²SCAN+rVV10": 0.74, "optB88-vdW": 0.7, "RPBE": 0.58, "range": "0.16 eV, 24% of their mean size (0.05 eV without RPBE)"}, "reaction_energy_eV": {"rev-vdW-DF2": 0.37, "r²SCAN+rVV10": 0.31, "optB88-vdW": 0.4, "RPBE": 0.3, "range": "0.10 eV, 29% of their mean size (0.09 eV without RPBE)", "signs": "agree"}, "rates": {"about": "By transition-state theory, at kT/h over the highest in free energy of the top and the two sides, with no tunnelling, diffusion or count of equivalent paths. Where two fragments meet, a constant is per site, and is to be multiplied by both coverages. The adsorbate's atoms vibrate harmonically on a rigid slab, with imaginary modes and those under 50 cm⁻¹ raised to that, which understates the entropy of what is loosely bound.", "°C": [200, 300, 400], "forward": {"rev-vdW-DF2_zero_point_change_to_the_top_eV": -0.05, "rev-vdW-DF2_prefactor_over_the_top_at_300_°C_per_s": "1.4e+13", "log10_rate_constant_per_s": {"rev-vdW-DF2": [6.3, 7.6, 8.4], "r²SCAN+rVV10": [5.8, 7.1, 8.1], "optB88-vdW": [6.2, 7.5, 8.3], "RPBE": [7.5, 8.5, 9.2], "range": [1.7, 1.4, 1.1], "range_without_RPBE": [0.5, 0.5, 0.3]}}, "backward": {"rev-vdW-DF2_zero_point_change_to_the_top_eV": -0.02, "rev-vdW-DF2_prefactor_over_the_top_at_300_°C_per_s": "1.2e+13", "log10_rate_constant_per_s": {"rev-vdW-DF2": [9.9, 10.5, 10.9], "r²SCAN+rVV10": [8.7, 9.5, 10.1], "optB88-vdW": [10.1, 10.6, 11.0], "RPBE": [10.3, 10.9, 11.2], "range": [1.6, 1.4, 1.1], "range_without_RPBE": [1.4, 1.1, 0.9]}}}, "in_rev-vdW-DF2": {"apart": {"Al(N(CH3)2)Cl*": "Al to 2 Al and 1 Sc; N to 1 Sc", "AlCl*": "Al to 3 Al", "N(CH3)2*": "N to 1 Al and 1 Sc"}, "along_the_path": {"before": {"eV_against_the_top_on_the_structures_mesh": -0.74, "parting_Al1–N6_Å": 1.9, "bonded": "Al to 2 Al and 1 Sc; N to 1 Sc"}, "top": {"eV_against_the_top_on_the_structures_mesh": 0.0, "parting_Al1–N6_Å": 3.17, "bonded": "Al to 3 Al and 1 Sc; N to 1 Sc"}, "after": {"eV_against_the_top_on_the_structures_mesh": -0.37, "parting_Al1–N6_Å": 4.69, "bonded": "Al to 3 Al; N to 1 Al and 1 Sc"}}, "at_the_top": {"bonds_to_the_slab_Å": {"Al1–Al(s)": [2.58, 2.59, 2.75], "Al1–Sc(s)": [3.29], "N6–Sc(s)": [2.04]}, "own_bonds_Å": {"C2–N6": 1.45, "N6–C7": 1.46, "Al1–Cl11": 2.13}, "bader_charge_e": -0.71, "bader_charges_e": {"Al1": 0.62, "C2": 0.33, "N6": -1.14, "C7": 0.31, "Cl11": -0.82}, "work_function_eV": {"clean": 4.43, "with_it": 4.63}, "d_band_centre_of_the_bonded_atoms_when_clean_eV": 1.95, "largest_move_of_a_slab_atom_Å": 0.48, "wavenumbers_cm-1": "22i 43 55 57 86 105 131 153 184 200 232 252 312 481 506 907 1024 1045 1095 1117 1203 1375 1396 1400 1417 1428 1445 2854 2860 2903 2909 2938 2963", "structure_Å": "Al1 0.00 0.00 1.77; C2 1.81 -2.88 3.11; H3 1.05 -3.42 2.54; H4 1.32 -2.40 3.98; H5 2.53 -3.62 3.51; N6 2.49 -1.89 2.29; C7 3.43 -1.13 3.10; H8 3.96 -0.37 2.50; H9 4.20 -1.80 3.55; H10 2.92 -0.60 3.92; Cl11 -0.10 0.22 3.89; Sc(s) 2.52 -1.51 0.28; Al(s) -0.36 -1.68 -0.17; Al(s) -1.80 1.02 -0.04; Al(s) 1.28 1.11 -0.17"}}, "run_times": ["a search for a fragment's poses with the learned potential PET-MAD (75 atoms): 410 s on 16 vCPUs (AMD EPYC).", "a search for a step's saddles with the learned potential PET-MAD (75 atoms): 1,053 s on 16 vCPUs (AMD EPYC).", "rev-vdW-DF2 search for a saddle and its ends in our DFT code, with the learned potential PET-MAD choosing the steps, 2 runs (75 atoms): 184 to 542 s each on 16 vCPUs (AMD EPYC).", "rev-vdW-DF2 relaxation of a slab in our DFT code (64 atoms): 17 s on 16 vCPUs (AMD EPYC).", "rev-vdW-DF2 single point on a slab in our DFT code, with a search for lower electronic states, 3 runs (64 to 75 atoms): 14 to 189 s each on 16 vCPUs (AMD EPYC, Intel Xeon).", "r²SCAN+rVV10 single point on a slab in our DFT code, with a search for lower electronic states, 2 runs (64 to 75 atoms): 59 to 124 s each on 16 vCPUs (AMD EPYC).", "optB88-vdW single point on a slab in our DFT code, with a search for lower electronic states, 2 runs (64 to 75 atoms): 23 to 27 s each on 16 vCPUs (AMD EPYC).", "RPBE single point on a slab in our DFT code, with a search for lower electronic states, 2 runs (64 to 75 atoms): 12 to 21 s each on 16 vCPUs (AMD EPYC).", "searches for saddles and their ends with a learned potential, and not DFT (75 atoms): 39 s on one shared H100.", "rev-vdW-DF2 force constants of an adsorbate by finite differences in our DFT code, 2 runs (75 atoms): 315 to 356 s each on 16 vCPUs (AMD EPYC)."]}